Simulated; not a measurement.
{"material": "amorphous Ge₂₇S₂₈Te₂₄Se₂₁", "family": "infrared chalcogenide glasses", "design": {"base": "Ge", "second": "Te", "second_percent": 24, "third": "S", "third_percent": 28, "fourth": "Se", "fourth_percent": 21}, "nominal_atomic_percent": {"Ge": 27.0, "S": 28.0, "Se": 21.0, "Te": 24.0}, "method": "One cell of this glass, which learned potentials quenched from the melt and DFT then relaxed. One cell's values scatter about the glass's. The melts were cooled under a load, which was chosen to bring six trial glasses near their measured densities. So fast a quench leaves more disorder than a real glass has, and the composition may really crystallise or unmix. VASP then calculated the cells in r²SCAN+rVV10 at one k-point, without spin. A cell counts as relaxed if no force is over 0.15 eV/Å. A learned potential proposes how the ions follow a strain or a field, and directions in which it slides are pinned. That can leave one cell's modulus a fifth too high. The moduli are Voigt's averages, an upper bound. Neighbours are counted within 0.4 Å of the sum of their covalent radii but not across four-membered rings, and their means are over the atoms. The mean bond length averages each kind of bond's median. The formation energy is from the elements' crystals and molecules, whose runs had their own cutoff and k-meshes, with no correction. The electrons' responses are plain r²SCAN's. The spectrum is of independent electrons on a finer mesh, with the empty bands raised by HSE06's shift. Tauc's line is fitted where α is 100,000 to 400,000 per cm. The index is at 1550 nm, from that spectrum alone. The index leaves out the defects' absorption, below the Tauc gap or under 0.25 eV in r²SCAN. A nearly gapless cell's index can be a fifth from the others'.", "check_against_measurements": {"summary": "Against measurements on chalcogenide films and glasses, this method's mean error, and its root-mean-square error in a change, were: density 3% low and 4% (32 cases, and 1 with no value); Young's modulus 14% low and 20% (32 cases); index 7% high and 11% (18 cases); dielectric constant κ 4% high and 24% (8 cases, and 2 with no value); Tauc gap 22% low and 29% (27 cases). Over amorphous materials of all sorts, they were 1% high and 2% for 50 bond lengths, and 1% high and 13% for 53 coordination numbers. Between like materials the Tauc gap did no better than predicting no change. There were too few cases to judge dielectric constant κ. No formation energy or thermal conductivity was compared.", "properties": {"density": {"bar": "met", "least_change_taken_as_resolved": "10%"}, "Young's modulus": {"bar": "missed, with an error in a change of 20%, against a bar of 13% and 44% for predicting no change", "least_change_taken_as_resolved": "22%"}, "refractive index": {"bar": "missed, with an error in a change of 11%, against a bar of 3.5% and 22% for predicting no change", "least_change_taken_as_resolved": "13%"}, "mean bond length": {"bar": "missed, with an error in a change of 2.7% among films, against a bar of 2% and 22% for predicting no change", "least_change_taken_as_resolved": "4%"}, "mean coordination number": {"bar": "missed, with an error in a change of 13% (15% among films), against a bar of 10% and 69% for predicting no change", "least_change_taken_as_resolved": "17%"}}, "failed": {"Tauc gap, between like materials": "an error in a change of 29%, against a bar of 9% and 24% for predicting no change"}}, "atoms_in_the_cell": {"Ge": 27, "S": 28, "Se": 21, "Te": 24}, "density_g_per_cm3": 4.185, "youngs_modulus_gpa": 18.639, "mean_coordination": 2.56, "mean_bond_length_angstrom": 2.407, "formation_energy_ev_per_atom": -0.157, "bulk_modulus_gpa": 14.077, "shear_modulus_gpa": 7.285, "failures": [], "structure_from_the_learned_potential": {"cubic_cell_side_angstrom": 14.522, "positions_angstrom": {"Ge": [[1.979, 6.742, 6.608], [11.641, 1.724, 14.223], [3.885, 13.914, 13.113], [5.614, 12.826, 11.746], [12.021, 8.258, 8.008], [12.807, 13.786, 1.876], [3.345, 2.388, 3.231], [2.899, 1.118, 6.511], [11.98, 0.864, 7.135], [13.798, 9.281, 13.064], [7.259, 7.222, 2.558], [5.984, 1.034, 4.752], [8.956, 2.993, 13.568], [8.675, 10.433, 2.316], [8.605, 7.131, 7.229], [6.891, 5.667, 14.411], [10.335, 9.216, 13.807], [1.023, 3.836, 5.192], [4.621, 5.278, 11.615], [6.541, 12.625, 0.68], [0.328, 2.189, 1.669], [12.404, 12.762, 4.718], [5.992, 1.85, 11.716], [1.792, 10.966, 13.039], [7.817, 13.6, 3.635], [3.05, 6.568, 9.441], [9.774, 7.919, 10.522]], "S": [[10.792, 6.957, 6.673], [10.061, 2.676, 0.989], [2.967, 4.338, 4.265], [5.531, 2.309, 2.973], [8.537, 5.13, 12.995], [13.233, 9.725, 6.825], [0.373, 14.506, 1.762], [7.065, 1.825, 13.709], [6.108, 7.381, 4.371], [6.481, 10.769, 2.005], [9.252, 8.33, 2.878], [3.652, 5.579, 7.515], [8.234, 0.948, 4.794], [9.898, 11.032, 0.552], [2.81, 7.767, 4.831], [11.846, 10.098, 12.441], [4.858, 4.884, 13.8], [8.129, 13.978, 1.482], [5.662, 13.399, 4.227], [8.699, 8.757, 12.308], [0.275, 10.454, 0.126], [13.249, 11.804, 2.849], [0.097, 5.686, 6.052], [2.463, 2.593, 1.192], [10.71, 9.535, 9.283], [8.074, 7.019, 9.402], [1.311, 2.606, 7.03], [11.859, 14.011, 14.376]], "Se": [[2.496, 0.432, 4.278], [6.587, 7.974, 0.379], [0.759, 9.685, 11.3], [2.312, 4.942, 11.022], [7.544, 4.929, 2.04], [13.679, 2.976, 14.279], [9.087, 11.699, 4.29], [7.375, 12.018, 13.093], [1.641, 13.304, 12.672], [1.589, 8.203, 8.457], [5.147, 1.924, 6.76], [13.865, 3.21, 3.599], [3.717, 1.63, 12.332], [11.465, 10.777, 5.798], [4.414, 13.656, 0.9], [4.007, 10.296, 13.219], [11.299, 0.043, 3.515], [12.742, 2.192, 8.947], [13.774, 14.045, 6.187], [4.818, 7.475, 10.714], [10.66, 2.192, 12.121]], "Te": [[11.271, 3.049, 5.888], [5.475, 12.223, 7.968], [13.537, 6.867, 9.642], [3.031, 10.111, 2.256], [9.192, 3.418, 7.704], [2.482, 13.771, 8.267], [7.956, 10.965, 8.287], [13.177, 12.812, 10.105], [3.022, 7.58, 0.911], [13.49, 6.709, 13.731], [6.208, 3.855, 10.157], [7.618, 5.02, 6.103], [1.157, 9.429, 4.099], [4.356, 10.236, 6.373], [7.352, 9.165, 6.125], [6.826, 14.471, 10.147], [9.859, 13.887, 7.6], [0.673, 6.503, 1.558], [11.348, 5.937, 11.085], [11.244, 7.354, 0.86], [14.019, 0.818, 10.708], [10.499, 13.318, 10.212], [4.432, 10.917, 10.542], [1.921, 11.786, 6.354]]}}, "structure_relaxed_by_dft": {"cubic_cell_side_angstrom": 14.435, "positions_angstrom": {"Ge": [[1.963, 6.888, 6.529], [11.596, 1.687, 14.104], [3.834, 13.803, 13.08], [5.552, 12.729, 11.703], [11.965, 8.157, 7.961], [12.69, 13.694, 1.849], [3.378, 2.402, 3.251], [2.894, 1.216, 6.544], [11.876, 0.782, 7.148], [13.69, 9.16, 12.966], [7.23, 7.173, 2.537], [6.022, 1.018, 4.781], [8.914, 2.965, 13.46], [8.657, 10.343, 2.323], [8.538, 7.051, 7.064], [6.849, 5.623, 14.299], [10.213, 9.054, 13.696], [1.065, 3.938, 5.143], [4.53, 5.298, 11.586], [6.497, 12.485, 0.726], [0.358, 2.14, 1.706], [12.295, 12.623, 4.696], [5.924, 1.869, 11.666], [1.771, 10.89, 13.026], [7.87, 13.5, 3.643], [3.0, 6.664, 9.398], [9.667, 7.832, 10.386]], "S": [[10.756, 6.911, 6.555], [10.015, 2.632, 0.971], [3.019, 4.407, 4.198], [5.563, 2.263, 2.973], [8.492, 5.102, 12.871], [13.284, 9.607, 6.848], [0.372, 14.37, 1.835], [6.981, 1.873, 13.677], [6.02, 7.337, 4.329], [6.441, 10.652, 2.097], [9.237, 8.23, 2.899], [3.642, 5.732, 7.445], [8.275, 0.957, 4.77], [9.836, 10.898, 0.509], [2.778, 7.933, 4.746], [11.715, 9.912, 12.303], [4.78, 4.861, 13.762], [8.139, 13.815, 1.464], [5.721, 13.275, 4.292], [8.569, 8.627, 12.185], [0.237, 10.275, 0.172], [13.019, 11.674, 2.765], [0.104, 5.815, 5.913], [2.495, 2.529, 1.198], [10.616, 9.464, 9.165], [7.953, 6.996, 9.229], [1.34, 2.757, 7.014], [11.819, 13.895, 14.23]], "Se": [[2.51, 0.468, 4.328], [6.595, 7.944, 0.345], [0.758, 9.657, 11.229], [2.229, 4.999, 10.941], [7.473, 4.875, 2.017], [13.635, 2.937, 14.218], [9.161, 11.603, 4.286], [7.291, 11.852, 13.041], [1.567, 13.234, 12.703], [1.51, 8.28, 8.415], [5.18, 1.962, 6.766], [13.809, 3.246, 3.591], [3.649, 1.593, 12.233], [11.653, 10.353, 5.491], [4.433, 13.625, 0.95], [4.005, 10.359, 13.235], [11.245, 0.101, 3.507], [12.703, 2.201, 8.866], [13.692, 13.865, 6.164], [4.75, 7.516, 10.753], [10.618, 2.15, 11.999]], "Te": [[11.251, 3.061, 5.942], [5.464, 12.172, 7.9], [13.454, 6.79, 9.613], [2.915, 10.204, 2.097], [9.169, 3.4, 7.719], [2.386, 13.813, 8.301], [7.915, 10.875, 8.245], [13.127, 12.735, 10.19], [3.018, 7.616, 0.852], [13.366, 6.587, 13.579], [6.092, 3.875, 10.091], [7.532, 4.869, 6.058], [1.051, 9.501, 3.972], [4.253, 10.162, 6.355], [7.229, 9.064, 5.985], [6.847, 14.406, 10.162], [9.837, 13.532, 7.579], [0.731, 6.416, 1.446], [11.176, 5.775, 10.838], [11.188, 7.246, 0.872], [13.849, 0.878, 10.77], [10.433, 13.121, 10.245], [4.353, 10.963, 10.305], [1.916, 11.844, 6.373]]}}, "run_times": ["melt and quench on a learned NEP in LAMMPS, and an anneal on PET-MAD-S 1.6, 6 runs (100 atoms): 1,032 to 1,595 s each on 4 vCPUs (AMD EPYC).", "r²SCAN+rVV10 relaxation in VASP, 6 runs (100 atoms): 429 to 2,620 s each on 16 vCPUs (AMD EPYC, Intel Xeon).", "r²SCAN response to a field in VASP, 3 runs (100 atoms): 2,627 to 3,498 s each on 16 vCPUs (AMD EPYC).", "r²SCAN+rVV10 force constants in VASP, 3 runs (100 atoms): 672 to 1,426 s each on 16 vCPUs (AMD EPYC).", "r²SCAN+rVV10 elastic constants in VASP, 6 runs (100 atoms): 1,003 to 1,670 s each on 16 vCPUs (AMD EPYC).", "HSE06 levels in VASP, 4 runs (100 atoms): 185 to 414 s each on 16 vCPUs (AMD EPYC).", "r²SCAN optical spectrum in VASP, 4 runs (100 atoms): 540 to 724 s each on 16 vCPUs (AMD EPYC).", "r²SCAN response to a field in VASP, with no result: 8,017 s on 16 vCPUs (AMD EPYC)."]}